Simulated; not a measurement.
{"formula": "La6Au2PN", "space_group": "P2_1/c", "property": "orbital make-up of the electronic states", "method": {"name": "r²SCAN+rVV10, with Löwdin's projections of the states", "program": "our DFT code", "known_error": "In our tests on 61 crystals, our DFT code and VASP agreed within 0.05 eV on a centre and 1 point on a share nine times in ten, but another choice of orbitals often changes a share by 10 to 60% of itself, and typically moves a centre by 0.1 eV, or by 0.3 for an early metal's d and 0.7 for a metal's p."}, "notes": ["Our DFT code projects the states on free atoms' orbitals, made orthogonal by Löwdin's method, and our own script averages over energy, so counts and shares are approximate.", "A shell's centre is the mean energy of the middle 80% of its filled states, over all its element's atoms, and its marks are the means around their 10% and 90% points. Its count includes its share of the bonds, so a formally empty shell has one too.", "What a shell has below the lowest energy that is counted, as in the 2s bands of N, O and F, is left out, so its count can be short.", "Energies are from the Fermi level, and states are counted down to −12 eV. A shell may have gaps between its marks, so its centre is a mean and needn't be a level. Weight in a distant band can pull a mark far out, and the centre too.", "Densities of states are of both spins, and are converged to about 5%, except beside narrow peaks and in dips. Those at the Fermi level are averaged over about 0.1 eV, so beside a steep edge they take in its tail.", "The rest of the states lies in shells that aren't named, such as most elements' outer s, or in no orbital, as between the atoms. Most metals' empty p shells aren't projected on, so their neighbours' counts and shares take in part of that weight.", "The d shell of La is wide enough to take in part of the neighbours' states, so its weight in the filled states and at the Fermi level can be too high.", "The f shell of La is empty in the free atom, so its count is mixed in from other states, and its weight in the filled states and at the Fermi level depends much on the projection.", "These states are calculated without spin–orbit coupling, which would split Au 5d."], "values": {"filled_shells": {"La 5d": {"electrons_per_atom": 2.1, "centre_eV": -1.79, "lower_mark_eV": -4.7, "upper_mark_eV": -0.2}, "La 4f": {"electrons_per_atom": 0.1, "centre_eV": -2.03, "lower_mark_eV": -4.7, "upper_mark_eV": -0.2}, "Au 5d": {"electrons_per_atom": 9.5, "centre_eV": -4.86, "lower_mark_eV": -5.0, "upper_mark_eV": -4.7}, "P 3p": {"electrons_per_atom": 3.7, "centre_eV": -2.56, "lower_mark_eV": -3.5, "upper_mark_eV": -1.7}, "N 2p": {"electrons_per_atom": 3.9, "centre_eV": -3.03, "lower_mark_eV": -3.6, "upper_mark_eV": -2.1}}, "states_at_the_fermi_level_per_eV_per_atom": 0.69, "mean_states_per_eV_per_atom_in_ranges_from_the_fermi_level": {"−1.5 to 0 eV": 0.66, "−0.3 to 0 eV": 0.93, "0 to 0.3 eV": 0.69, "0 to 1.5 eV": 1.0}, "shares_at_the_fermi_level_percent": {"La 5d": 72, "La 4f": 6, "Au 5d": 2, "P 3p": 1, "N 2p": 1, "the rest": 19}, "states_at_the_fermi_level_per_eV_per_atom_of_its_element": {"La 5d": 0.83, "La 4f": 0.067, "Au 5d": 0.062, "P 3p": 0.071, "N 2p": 0.051}}, "structure": {"cell": {"a": 7.02, "b": 7.584, "c": 12.605, "beta": 123.34}, "sites": [["La", "4e", 0.1378, 0.038, 0.2615], ["La", "4e", 0.2595, 0.6764, 0.0575], ["La", "4e", 0.394, 0.2073, 0.0625], ["Au", "4e", 0.2986, 0.0878, 0.7551], ["P", "2a", 0, 0, 0], ["N", "2d", 0.5, 0, 0.5]], "relaxed_in": "r²SCAN+rVV10", "starting_structure": "a calculated one from the Alexandria database"}, "ground_state": {"method": "r²SCAN+rVV10", "program": "our DFT code", "energy_above_hull_meV_per_atom": 56, "magnetic_order": "none"}, "notes_on_the_results": {"notes": ["Within 1.5 eV of the Fermi level the density of states, per eV and atom and averaged over about 0.1 eV, is highest (1.26) at the upper end of that range. Within 1.5 eV of the Fermi level it is lowest (0.022) at the lower end of that range."]}, "run_times": {"this_property": ["Our DFT code, r²SCAN+rVV10 single point with density of states (20 atoms, 100 k-points, 630-point k-mesh for the density of states): 82 s on 16 vCPUs (AMD EPYC)."]}}